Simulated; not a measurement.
{"material": "amorphous Sc₀.₈B₀.₂O₁.₅ on InGaAs₂", "family": "amorphous insulators on silicon, germanium and other cubic channels", "design": {"channel": "InGaAs2", "host": "Sc", "guest": "B", "share": 0.2, "nitrogen": 0}, "what": "one periodic stack of amorphous Sc₀.₈B₀.₂O₁.₅ and InGaAs₂(001), with two interfaces", "formula": "Ga24In24Sc48As40B12O102", "method": "A stack is periodic, with two abrupt interfaces on InGaAs₂(001), and has no native oxide, interlayer, hydrogen or fixed charge. Both of the channel's faces end in Ga and In. The insulator has just enough extra anions to take the electrons of the faces' cut bonds. The channel is an unstrained, ordered cell of eight atoms, and not a random alloy. The insulator was melted and quenched between the faces by the learned potential PET-MAD, with every mass set to 25 u, under restraints that keep the channel whole, its back bonds free of anions, the anions apart and the film unpolarised. Then r²SCAN relaxed it for up to about eight steps at one k-point, with the channel's inner planes held, and lined up the two sides by the potentials at their atoms. The insulator's edges are medians over 6 cells of the glass alone, which PET-MAD quenched and r²SCAN relaxed. They are from PBE0 with 1/ε∞ of exact exchange, in one snapshot of PET-MAD's zero-point and 300 K vibrations. The channel's edges are HSE06's at r²SCAN's lattice, with the valence edge raised as spin–orbit coupling raises r²SCAN's. The code is our DFT code, but for the channel's lattice and spin–orbit shift and the glass's ε∞, which are VASP's.", "check_against_measurements": {"summary": "This method failed its check, against internal photoemission from one group on 12 channels and photoemission from seven groups on silicon. Between channels, a change in the insulator's conduction edge over the channel's valence edge was 0.68 eV off (root mean square), where 0.5 was allowed and predicting no change gives 0.70. A change of insulator was 0.69 eV off for electrons, against 0.64, and 0.87 for holes, against 0.92. Without silica, both were about twice as far off as predicting no change. Against internal photoemission, the conduction edges of insulators other than silica lay 0.5 eV too low on silicon, on average, and 0.5 eV too high on germanium. Barriers for holes were 0.7 eV too high on average, and Al₂O₃'s and HfO₂'s on silicon 0.9 to 2.3 eV too high. Nine of the alloy channels weren't compared, SiGe among them. The channel's gap, which the barrier for electrons subtracts, is unchecked, as are the density, the permittivity and the bonds.", "properties": {}}, "caveats": ["The potential feels no long-range field, and it sets where the ions near the interface end up, and so the interface's dipole. Melting eight pairs again in r²SCAN moved their mean barriers by up to 0.7 eV, and the standard errors leave that out.", "A stack has a gap if r²SCAN gives it over 0.3 eV at its one k-point. The others are averaged in, and the mean is unsound if they are the majority.", "By our own rule, a cell is partly crystallised if its cations' strongest Bragg peak is over half a perfect crystal's. Glassy ones have 0.15 to 0.4 of it, and some lie between.", "The hybrid's gaps of these glasses can miss those of real films by about 2 eV either way. Silica's is 9.9 eV against a measured 8.9 (Afanas'ev and Stesmans, 2000)."], "this_stack": {"electron_barrier_ev": 3.213, "hole_barrier_ev": 2.697, "r2scan_gap_at_one_k_point_ev": 1.569}, "mean_of_all_stacks": {"electron_barrier_ev": 3.041, "hole_barrier_ev": 2.868, "percent_with_a_gap": 100.0}, "partly_crystallised": false, "strongest_bragg_peak_of_the_cations": 0.236, "mean_atom_of_the_channel_faces": {"bonds_to_insulator_anions": 2.188, "bonds_to_insulator_cations": 0.125, "bonds_along_the_face": 0.0, "share_with_under_four_bonds": 0.0}, "largest_force_left_ev_angstrom": 0.056, "quench_ps": 13.8, "structure_from_learned_potential": {"lattice_angstrom": [[11.782, 0.0, 0.0], [0.0, 11.782, 0.0], [0.0, 0.0, 35.126]], "sites_fractional": [["Ga", 0.0199, 0.9909, 0.4175], ["In", 0.2121, 0.2188, 0.4218], ["Ga", 0.995, 0.4974, 0.4134], ["In", 0.2666, 0.7653, 0.4123], ["Ga", 0.4796, 0.9791, 0.4249], ["In", 0.791, 0.2813, 0.415], ["Ga", 0.5235, 0.5348, 0.4235], ["In", 0.7331, 0.7568, 0.4244], ["As", 0.1101, 0.3656, 0.3756], ["As", 0.3841, 0.1284, 0.3841], ["As", 0.1238, 0.8769, 0.3718], ["As", 0.3941, 0.6234, 0.3765], ["As", 0.6148, 0.3782, 0.3821], ["As", 0.8897, 0.1183, 0.3762], ["As", 0.6066, 0.877, 0.3785], ["As", 0.8848, 0.6441, 0.3786], ["Ga", 0.9968, 0.2453, 0.3333], ["In", 0.2611, 0.0106, 0.3349], ["Ga", 0.9995, 0.7517, 0.3339], ["In", 0.2492, 0.4962, 0.336], ["Ga", 0.5014, 0.2526, 0.3383], ["In", 0.7467, 0.9991, 0.3361], ["Ga", 0.502, 0.7522, 0.3343], ["In", 0.7519, 0.5053, 0.3379], ["As", 0.1151, 0.125, 0.2935], ["As", 0.385, 0.375, 0.2935], ["As", 0.1151, 0.625, 0.2935], ["As", 0.385, 0.875, 0.2935], ["As", 0.6151, 0.125, 0.2935], ["As", 0.885, 0.375, 0.2935], ["As", 0.6151, 0.625, 0.2935], ["As", 0.885, 0.875, 0.2935], ["Ga", 0.0, 0.0, 0.2516], ["In", 0.25, 0.25, 0.2516], ["Ga", 0.0, 0.5, 0.2516], ["In", 0.25, 0.75, 0.2516], ["Ga", 0.5, 0.0, 0.2516], ["In", 0.75, 0.25, 0.2516], ["Ga", 0.5, 0.5, 0.2516], ["In", 0.75, 0.75, 0.2516], ["As", 0.1151, 0.375, 0.2096], ["As", 0.385, 0.125, 0.2096], ["As", 0.1151, 0.875, 0.2096], ["As", 0.385, 0.625, 0.2096], ["As", 0.6151, 0.375, 0.2096], ["As", 0.885, 0.125, 0.2096], ["As", 0.6151, 0.875, 0.2096], ["As", 0.885, 0.625, 0.2096], ["Ga", 0.0, 0.25, 0.1677], ["In", 0.25, 0.0, 0.1677], ["Ga", 0.0, 0.75, 0.1677], ["In", 0.25, 0.5, 0.1677], ["Ga", 0.5, 0.25, 0.1677], ["In", 0.75, 0.0, 0.1677], ["Ga", 0.5, 0.75, 0.1677], ["In", 0.75, 0.5, 0.1677], ["As", 0.1151, 0.125, 0.1258], ["As", 0.385, 0.375, 0.1258], ["As", 0.1151, 0.625, 0.1258], ["As", 0.385, 0.875, 0.1258], ["As", 0.6151, 0.125, 0.1258], ["As", 0.885, 0.375, 0.1258], ["As", 0.6151, 0.625, 0.1258], ["As", 0.885, 0.875, 0.1258], ["Ga", 0.0026, 0.0005, 0.0845], ["In", 0.2596, 0.2417, 0.0826], ["Ga", 0.0041, 0.493, 0.0842], ["In", 0.2533, 0.7484, 0.0834], ["Ga", 0.5, 0.0024, 0.0822], ["In", 0.7517, 0.2485, 0.0826], ["Ga", 0.5018, 0.4978, 0.0845], ["In", 0.7512, 0.7483, 0.085], ["As", 0.1178, 0.3644, 0.042], ["As", 0.4017, 0.1314, 0.0361], ["As", 0.1347, 0.8942, 0.0442], ["As", 0.3823, 0.6141, 0.0426], ["As", 0.6217, 0.3809, 0.0418], ["As", 0.8849, 0.1159, 0.0394], ["As", 0.6145, 0.8677, 0.0413], ["As", 0.8903, 0.6236, 0.0446], ["Ga", 0.0263, 0.2176, 0.0011], ["In", 0.2562, 0.018, 0.994], ["Ga", 0.0196, 0.756, 0.0128], ["In", 0.2693, 0.4688, 0.0005], ["Ga", 0.511, 0.2763, 0.9932], ["In", 0.7742, 0.96, 0.0004], ["Ga", 0.5064, 0.7276, 0.0024], ["In", 0.7396, 0.5254, 0.0017], ["O", 0.6443, 0.046, 0.5398], ["O", 0.4351, 0.9295, 0.534], ["O", 0.6755, 0.5708, 0.623], ["O", 0.5695, 0.2199, 0.492], ["O", 0.8216, 0.1972, 0.4651], ["O", 0.7842, 0.307, 0.8816], ["Sc", 0.991, 0.5566, 0.7934], ["O", 0.4786, 0.3793, 0.6266], ["O", 0.5043, 0.8801, 0.9158], ["O", 0.4274, 0.4947, 0.4636], ["O", 0.9984, 0.8169, 0.5274], ["Sc", 0.6215, 0.548, 0.9256], ["B", 0.5932, 0.4043, 0.7262], ["O", 0.7608, 0.4719, 0.9447], ["O", 0.1877, 0.7031, 0.705], ["B", 0.4232, 0.8874, 0.9432], ["Sc", 0.803, 0.2765, 0.7351], ["B", 0.2129, 0.0493, 0.5094], ["Sc", 0.119, 0.4685, 0.868], ["Sc", 0.2989, 0.9323, 0.573], ["Sc", 0.1993, 0.6318, 0.5657], ["O", 0.1956, 0.6338, 0.8916], ["Sc", 0.3504, 0.8197, 0.4959], ["Sc", 0.6582, 0.8314, 0.9005], ["O", 0.513, 0.4759, 0.548], ["Sc", 0.9087, 0.8561, 0.6325], ["O", 0.7624, 0.8422, 0.5425], ["Sc", 0.3511, 0.3893, 0.9168], ["O", 0.051, 0.6168, 0.5338], ["Sc", 0.1058, 0.6061, 0.9384], ["B", 0.4413, 0.7524, 0.616], ["O", 0.605, 0.6325, 0.9759], ["Sc", 0.3226, 0.3681, 0.8081], ["O", 0.7669, 0.8804, 0.9439], ["O", 0.4625, 0.2762, 0.8192], ["O", 0.7243, 0.8911, 0.8545], ["O", 0.1639, 0.0966, 0.8827], ["B", 0.8244, 0.8625, 0.8387], ["O", 0.6005, 0.2273, 0.9546], ["O", 0.849, 0.1218, 0.7439], ["Sc", 0.0187, 0.4443, 0.5408], ["O", 0.0482, 0.2211, 0.6493], ["O", 0.1411, 0.3787, 0.679], ["O", 0.289, 0.2342, 0.9224], ["O", 0.845, 0.4838, 0.6516], ["O", 0.2976, 0.1137, 0.4924], ["O", 0.8696, 0.6864, 0.4815], ["Sc", 0.0703, 0.3158, 0.7701], ["Sc", 0.6992, 0.7373, 0.5962], ["O", 0.671, 0.4277, 0.499], ["O", 0.0664, 0.4848, 0.7474], ["O", 0.8564, 0.5016, 0.5317], ["O", 0.6578, 0.6009, 0.4409], ["B", 0.1539, 0.6961, 0.8619], ["Sc", 0.1166, 0.2123, 0.9201], ["O", 0.6358, 0.3206, 0.7431], ["O", 0.3911, 0.2887, 0.5293], ["O", 0.3692, 0.1042, 0.574], ["O", 0.0095, 0.7247, 0.7702], ["Sc", 0.4979, 0.6484, 0.5401], ["O", 0.1055, 0.976, 0.8017], ["O", 0.844, 0.2477, 0.6802], ["O", 0.7228, 0.8875, 0.4661], ["O", 0.1245, 0.1128, 0.5238], ["O", 0.881, 0.6965, 0.6], ["O", 0.1575, 0.8081, 0.8576], ["O", 0.5253, 0.7525, 0.5883], ["O", 0.4122, 0.8152, 0.9733], ["O", 0.077, 0.116, 0.4444], ["B", 0.0464, 0.8535, 0.5612], ["O", 0.8827, 0.9284, 0.8132], ["Sc", 0.7837, 0.5251, 0.4745], ["Sc", 0.8943, 0.3745, 0.9201], ["O", 0.9133, 0.8444, 0.9851], ["Sc", 0.8856, 0.2999, 0.6284], ["Sc", 0.043, 0.7949, 0.7208], ["O", 0.2139, 0.4714, 0.9435], ["O", 0.4965, 0.1742, 0.8779], ["O", 0.0046, 0.9604, 0.7292], ["O", 0.1452, 0.8117, 0.5754], ["O", 0.3116, 0.5253, 0.6751], ["O", 0.9077, 0.7336, 0.9277], ["Sc", 0.0302, 0.0851, 0.6099], ["Sc", 0.9756, 0.1611, 0.4922], ["O", 0.9876, 0.8768, 0.4524], ["O", 0.9826, 0.5254, 0.9091], ["O", 0.3427, 0.9762, 0.9417], ["O", 0.2391, 0.3394, 0.4634], ["B", 0.7522, 0.4848, 0.6277], ["O", 0.8796, 0.1533, 0.5948], ["O", 0.0658, 0.415, 0.818], ["O", 0.2503, 0.2668, 0.5921], ["B", 0.0877, 0.277, 0.6823], ["O", 0.0267, 0.3195, 0.8839], ["Sc", 0.9559, 0.041, 0.7806], ["Sc", 0.3957, 0.3815, 0.5799], ["Sc", 0.0533, 0.7107, 0.4793], ["O", 0.1283, 0.6059, 0.6258], ["O", 0.8865, 0.7648, 0.8473], ["O", 0.0051, 0.186, 0.8085], ["Sc", 0.8609, 0.6282, 0.8803], ["O", 0.875, 0.5112, 0.838], ["B", 0.2744, 0.1512, 0.5909], ["Sc", 0.1734, 0.4219, 0.6242], ["O", 0.9734, 0.2765, 0.9564], ["O", 0.6892, 0.6639, 0.8924], ["O", 0.3428, 0.8136, 0.6138], ["O", 0.3321, 0.6915, 0.5377], ["O", 0.9542, 0.7415, 0.6733], ["B", 0.866, 0.8146, 0.9498], ["O", 0.2012, 0.0655, 0.6024], ["O", 0.0895, 0.6308, 0.8359], ["O", 0.3105, 0.4783, 0.7665], ["Sc", 0.6018, 0.8863, 0.5118], ["Sc", 0.6936, 0.1098, 0.488], ["Sc", 0.3343, 0.0925, 0.8967], ["Sc", 0.9081, 0.3361, 0.8345], ["Sc", 0.9625, 0.604, 0.6402], ["Sc", 0.2157, 0.5248, 0.7256], ["O", 0.12, 0.6684, 0.9883], ["Sc", 0.1689, 0.1163, 0.8245], ["O", 0.0821, 0.5542, 0.4526], ["O", 0.216, 0.2498, 0.7902], ["O", 0.9796, 0.9306, 0.582], ["O", 0.278, 0.4108, 0.8636], ["O", 0.6872, 0.6388, 0.5478], ["O", 0.2262, 0.71, 0.4686], ["O", 0.7486, 0.3903, 0.6032], ["O", 0.5249, 0.4225, 0.9054], ["Sc", 0.6184, 0.2766, 0.9022], ["Sc", 0.8758, 0.6739, 0.5405], ["O", 0.0336, 0.3049, 0.5116], ["Sc", 0.9514, 0.1004, 0.6976], ["O", 0.0194, 0.4138, 0.5981], ["O", 0.8628, 0.0441, 0.5155], ["Sc", 0.7891, 0.0081, 0.5693], ["O", 0.447, 0.6802, 0.6461], ["O", 0.4041, 0.3775, 0.9756], ["Sc", 0.4749, 0.5109, 0.6574], ["Sc", 0.2174, 0.2748, 0.5157], ["O", 0.754, 0.8927, 0.6162], ["Sc", 0.6917, 0.471, 0.5546], ["O", 0.8878, 0.3551, 0.7755], ["O", 0.5573, 0.4884, 0.7078], ["O", 0.3664, 0.8831, 0.4411], ["O", 0.0649, 0.226, 0.7166], ["Sc", 0.4552, 0.1118, 0.5206], ["Sc", 0.5075, 0.3754, 0.4979], ["B", 0.441, 0.1895, 0.8426], ["O", 0.5139, 0.7496, 0.4962], ["O", 0.2951, 0.5105, 0.5947], ["O", 0.2026, 0.458, 0.5267], ["O", 0.1297, 0.1278, 0.974], ["Sc", 0.2635, 0.6759, 0.6564], ["O", 0.8694, 0.4304, 0.4368], ["O", 0.2231, 0.9359, 0.5169], ["Sc", 0.0385, 0.8236, 0.8177], ["Sc", 0.2428, 0.5076, 0.4746], ["Sc", 0.8669, 0.8859, 0.494], ["O", 0.9729, 0.9969, 0.6529], ["O", 0.5448, 0.0148, 0.4713], ["O", 0.3493, 0.1141, 0.839]]}, "structure_after_r2scan": {"lattice_angstrom": [[11.782, 0.0, 0.0], [0.0, 11.782, 0.0], [0.0, 0.0, 35.126]], "sites_fractional": [["Ga", 0.013, 0.9963, 0.4172], ["In", 0.2134, 0.2132, 0.4264], ["Ga", 0.9918, 0.4991, 0.412], ["In", 0.2618, 0.7675, 0.4127], ["Ga", 0.4762, 0.9812, 0.4241], ["In", 0.7869, 0.2846, 0.4138], ["Ga", 0.5171, 0.5415, 0.4227], ["In", 0.7359, 0.7602, 0.4269], ["As", 0.1111, 0.3617, 0.3774], ["As", 0.3823, 0.1313, 0.3841], ["As", 0.1193, 0.879, 0.3724], ["As", 0.3889, 0.6274, 0.3757], ["As", 0.6098, 0.3804, 0.3822], ["As", 0.886, 0.1214, 0.3756], ["As", 0.6061, 0.8749, 0.3795], ["As", 0.8813, 0.6462, 0.378], ["Ga", 0.9982, 0.2468, 0.3336], ["In", 0.2601, 0.01, 0.3355], ["Ga", 0.9989, 0.7513, 0.3338], ["In", 0.2462, 0.4933, 0.3367], ["Ga", 0.5007, 0.2532, 0.3379], ["In", 0.7446, 0.9969, 0.3364], ["Ga", 0.502, 0.753, 0.3344], ["In", 0.7502, 0.5046, 0.338], ["As", 0.1151, 0.125, 0.2935], ["As", 0.385, 0.375, 0.2935], ["As", 0.1151, 0.625, 0.2935], ["As", 0.385, 0.875, 0.2935], ["As", 0.6151, 0.125, 0.2935], ["As", 0.885, 0.375, 0.2935], ["As", 0.6151, 0.625, 0.2935], ["As", 0.885, 0.875, 0.2935], ["Ga", 0.0, 0.0, 0.2516], ["In", 0.25, 0.25, 0.2516], ["Ga", 0.0, 0.5, 0.2516], ["In", 0.25, 0.75, 0.2516], ["Ga", 0.5, 0.0, 0.2516], ["In", 0.75, 0.25, 0.2516], ["Ga", 0.5, 0.5, 0.2516], ["In", 0.75, 0.75, 0.2516], ["As", 0.1151, 0.375, 0.2096], ["As", 0.385, 0.125, 0.2096], ["As", 0.1151, 0.875, 0.2096], ["As", 0.385, 0.625, 0.2096], ["As", 0.6151, 0.375, 0.2096], ["As", 0.885, 0.125, 0.2096], ["As", 0.6151, 0.875, 0.2096], ["As", 0.885, 0.625, 0.2096], ["Ga", 0.0, 0.25, 0.1677], ["In", 0.25, 0.0, 0.1677], ["Ga", 0.0, 0.75, 0.1677], ["In", 0.25, 0.5, 0.1677], ["Ga", 0.5, 0.25, 0.1677], ["In", 0.75, 0.0, 0.1677], ["Ga", 0.5, 0.75, 0.1677], ["In", 0.75, 0.5, 0.1677], ["As", 0.1151, 0.125, 0.1258], ["As", 0.385, 0.375, 0.1258], ["As", 0.1151, 0.625, 0.1258], ["As", 0.385, 0.875, 0.1258], ["As", 0.6151, 0.125, 0.1258], ["As", 0.885, 0.375, 0.1258], ["As", 0.6151, 0.625, 0.1258], ["As", 0.885, 0.875, 0.1258], ["Ga", 0.0034, 0.9981, 0.0845], ["In", 0.2568, 0.2446, 0.0819], ["Ga", 0.0029, 0.4918, 0.0843], ["In", 0.2567, 0.7461, 0.0841], ["Ga", 0.5, 0.0037, 0.0813], ["In", 0.7502, 0.248, 0.0821], ["Ga", 0.4998, 0.4976, 0.0842], ["In", 0.7502, 0.7491, 0.085], ["As", 0.1119, 0.3647, 0.0415], ["As", 0.3976, 0.1335, 0.0358], ["As", 0.1367, 0.8899, 0.0445], ["As", 0.3771, 0.6095, 0.0424], ["As", 0.613, 0.3771, 0.0414], ["As", 0.8822, 0.1098, 0.0399], ["As", 0.6148, 0.8673, 0.0403], ["As", 0.8858, 0.6193, 0.0448], ["Ga", 0.0195, 0.2153, 0.002], ["In", 0.2524, 0.0177, 0.9942], ["Ga", 0.027, 0.743, 0.0154], ["In", 0.2431, 0.4856, 0.9972], ["Ga", 0.4911, 0.2874, 0.9911], ["In", 0.7836, 0.9471, 0.0001], ["Ga", 0.499, 0.7284, 0.0035], ["In", 0.7273, 0.5256, 0.0027], ["O", 0.6362, 0.0537, 0.5394], ["O", 0.4253, 0.9412, 0.5337], ["O", 0.6534, 0.5836, 0.6308], ["O", 0.5606, 0.2275, 0.4926], ["O", 0.8125, 0.2054, 0.4649], ["O", 0.7667, 0.3071, 0.8811], ["Sc", 0.9626, 0.5534, 0.7918], ["O", 0.4645, 0.3934, 0.6257], ["O", 0.5097, 0.8733, 0.9235], ["O", 0.4164, 0.4997, 0.4615], ["O", 0.9863, 0.8295, 0.5265], ["Sc", 0.6139, 0.547, 0.9257], ["B", 0.5632, 0.4116, 0.7251], ["O", 0.7453, 0.4631, 0.9471], ["O", 0.1686, 0.7072, 0.7069], ["B", 0.4205, 0.8898, 0.9472], ["Sc", 0.7835, 0.2865, 0.7338], ["B", 0.203, 0.061, 0.5065], ["Sc", 0.1013, 0.4641, 0.8694], ["Sc", 0.2866, 0.945, 0.5721], ["Sc", 0.188, 0.6476, 0.5649], ["O", 0.1696, 0.6357, 0.8896], ["Sc", 0.3427, 0.8296, 0.496], ["Sc", 0.659, 0.8284, 0.9032], ["O", 0.5046, 0.485, 0.5464], ["Sc", 0.901, 0.8633, 0.6319], ["O", 0.7547, 0.8515, 0.5408], ["Sc", 0.3347, 0.3936, 0.9156], ["O", 0.0383, 0.6314, 0.533], ["Sc", 0.0782, 0.6118, 0.9366], ["B", 0.4268, 0.77, 0.6187], ["O", 0.596, 0.6333, 0.9759], ["Sc", 0.301, 0.3658, 0.8064], ["O", 0.7855, 0.869, 0.9422], ["O", 0.4389, 0.2723, 0.8162], ["O", 0.6958, 0.9052, 0.8561], ["O", 0.1463, 0.0963, 0.8846], ["B", 0.794, 0.8765, 0.8391], ["O", 0.5763, 0.234, 0.9523], ["O", 0.8313, 0.1324, 0.7424], ["Sc", 0.0077, 0.4607, 0.5424], ["O", 0.0318, 0.235, 0.6483], ["O", 0.1287, 0.3879, 0.6793], ["O", 0.2748, 0.2376, 0.9219], ["O", 0.8302, 0.497, 0.653], ["O", 0.286, 0.124, 0.4875], ["O", 0.8541, 0.6965, 0.4798], ["Sc", 0.0492, 0.3189, 0.77], ["Sc", 0.6846, 0.7418, 0.6008], ["O", 0.6637, 0.4342, 0.4972], ["O", 0.0458, 0.4865, 0.7468], ["O", 0.845, 0.5149, 0.5306], ["O", 0.6521, 0.6052, 0.4402], ["B", 0.1213, 0.698, 0.8611], ["Sc", 0.1031, 0.2145, 0.9215], ["O", 0.615, 0.3298, 0.7399], ["O", 0.3797, 0.2998, 0.5272], ["O", 0.3533, 0.1167, 0.5714], ["O", 0.9831, 0.7254, 0.7705], ["Sc", 0.4859, 0.659, 0.5431], ["O", 0.0732, 0.9799, 0.8035], ["O", 0.8284, 0.2583, 0.6794], ["O", 0.7143, 0.903, 0.4659], ["O", 0.1177, 0.1255, 0.5225], ["O", 0.8671, 0.7031, 0.5995], ["O", 0.1401, 0.8052, 0.8518], ["O", 0.5122, 0.7635, 0.5915], ["O", 0.3996, 0.824, 0.9786], ["O", 0.0669, 0.1201, 0.4454], ["B", 0.0341, 0.8676, 0.56], ["O", 0.8443, 0.9327, 0.8095], ["Sc", 0.7792, 0.5277, 0.4724], ["Sc", 0.8765, 0.3683, 0.9212], ["O", 0.9255, 0.8346, 0.9859], ["Sc", 0.8707, 0.3139, 0.6289], ["Sc", 0.0222, 0.7971, 0.7214], ["O", 0.1899, 0.4699, 0.9392], ["O", 0.4744, 0.1775, 0.876], ["O", 0.9819, 0.9644, 0.7289], ["O", 0.1337, 0.8281, 0.5742], ["O", 0.2888, 0.5359, 0.6699], ["O", 0.9359, 0.729, 0.9278], ["Sc", 0.0165, 0.0988, 0.6093], ["Sc", 0.9656, 0.174, 0.4924], ["O", 0.9782, 0.88, 0.4512], ["O", 0.9616, 0.5173, 0.909], ["O", 0.342, 0.9791, 0.9417], ["O", 0.2211, 0.348, 0.4641], ["B", 0.7346, 0.4997, 0.6304], ["O", 0.8659, 0.1676, 0.5948], ["O", 0.0455, 0.4207, 0.8181], ["O", 0.2383, 0.2809, 0.5898], ["B", 0.0726, 0.2869, 0.6815], ["O", 0.0092, 0.316, 0.8838], ["Sc", 0.9288, 0.0453, 0.7803], ["Sc", 0.386, 0.3915, 0.5779], ["Sc", 0.0431, 0.7196, 0.4785], ["O", 0.1244, 0.6286, 0.6244], ["O", 0.8608, 0.7859, 0.8515], ["O", 0.9778, 0.1911, 0.809], ["Sc", 0.8602, 0.6288, 0.876], ["O", 0.8469, 0.5116, 0.8357], ["B", 0.2603, 0.1649, 0.5892], ["Sc", 0.176, 0.4514, 0.6269], ["O", 0.9614, 0.2726, 0.9576], ["O", 0.6935, 0.6629, 0.8951], ["O", 0.3302, 0.8335, 0.6155], ["O", 0.3229, 0.7116, 0.54], ["O", 0.9462, 0.7464, 0.6714], ["B", 0.885, 0.8071, 0.9495], ["O", 0.1881, 0.0804, 0.6021], ["O", 0.034, 0.6369, 0.8417], ["O", 0.2863, 0.4671, 0.7624], ["Sc", 0.5948, 0.8956, 0.5117], ["Sc", 0.6845, 0.1168, 0.4872], ["Sc", 0.3184, 0.095, 0.8966], ["Sc", 0.8879, 0.3351, 0.8348], ["Sc", 0.9539, 0.6068, 0.6364], ["Sc", 0.1932, 0.5218, 0.7226], ["O", 0.1192, 0.6449, 0.9898], ["Sc", 0.1428, 0.1174, 0.8263], ["O", 0.0723, 0.5634, 0.4517], ["O", 0.1898, 0.2484, 0.7917], ["O", 0.9669, 0.9431, 0.5813], ["O", 0.2609, 0.4117, 0.862], ["O", 0.6746, 0.647, 0.5524], ["O", 0.2177, 0.7162, 0.4695], ["O", 0.7328, 0.4105, 0.6037], ["O", 0.5112, 0.4274, 0.9043], ["Sc", 0.5983, 0.2791, 0.9], ["Sc", 0.8573, 0.6894, 0.5398], ["O", 0.019, 0.3153, 0.5161], ["Sc", 0.9353, 0.1074, 0.6973], ["O", 0.0111, 0.4471, 0.6015], ["O", 0.8556, 0.0564, 0.5159], ["Sc", 0.7792, 0.0165, 0.569], ["O", 0.4304, 0.7, 0.6497], ["O", 0.3851, 0.3908, 0.9747], ["Sc", 0.4621, 0.5271, 0.6552], ["Sc", 0.2034, 0.2898, 0.5173], ["O", 0.7452, 0.8987, 0.6161], ["Sc", 0.6834, 0.4779, 0.5522], ["O", 0.8687, 0.3632, 0.7747], ["O", 0.5194, 0.4955, 0.7089], ["O", 0.3636, 0.8847, 0.4407], ["O", 0.0494, 0.2337, 0.7154], ["Sc", 0.4435, 0.1213, 0.5182], ["Sc", 0.4984, 0.3845, 0.496], ["B", 0.4173, 0.1886, 0.8409], ["O", 0.5067, 0.7564, 0.4987], ["O", 0.2914, 0.526, 0.5918], ["O", 0.1891, 0.4717, 0.5261], ["O", 0.124, 0.1271, 0.9751], ["Sc", 0.249, 0.6978, 0.6584], ["O", 0.8672, 0.4313, 0.4359], ["O", 0.2144, 0.9485, 0.5148], ["Sc", 0.0058, 0.8261, 0.8177], ["Sc", 0.231, 0.5157, 0.473], ["Sc", 0.8597, 0.9007, 0.4931], ["O", 0.9598, 0.0078, 0.6519], ["O", 0.534, 0.0231, 0.4711], ["O", 0.325, 0.1136, 0.8388]]}, "definitions": "The barrier for holes is the channel's valence edge less the insulator's, and that for electrons is the insulator's conduction edge less the channel's. By our own rule, the glass's valence edge passes over one filled level for every 20 anions, which in oxides usually puts it 0.2 to 0.7 eV under the highest, and with nitrogen can put it further. Its conduction edge passes over up to as many empty levels that are spread over fewer than ten atoms.", "run_times": ["r²SCAN and HSE06 on the channel's crystal in our DFT code (8 atoms): 279 s on 16 vCPUs (AMD EPYC).", "melt, quench and vibrations of the glass with PET-MAD, 6 runs (110 atoms): 2,205 to 3,128 s each on 4 vCPUs (AMD EPYC).", "r²SCAN relaxation of the glass in our DFT code, 6 runs (110 atoms): 104 to 653 s each on 16 vCPUs (AMD EPYC, Intel Xeon).", "levels of the glass in our DFT code, once with HSE06 and twice with dielectric-dependent PBE0, 6 runs (110 atoms): 317 to 787 s each on 16 vCPUs (AMD EPYC, Intel Xeon).", "melt and quench of the insulator on the channel with PET-MAD, 10 runs (250 atoms): 962 to 1,588 s each on 16 vCPUs (AMD EPYC).", "r²SCAN relaxation of the stack in our DFT code, 10 runs (250 atoms): 298 to 960 s each on 16 vCPUs (AMD EPYC, Intel Xeon)."]}